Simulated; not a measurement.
{"formula": "BaSrHf2O6", "space_group": "I-42m", "property": "piezoelectric response", "method": {"name": "r²SCAN, from the Berry phases and stresses of strained cells, the Born charges and the vibrations at Γ, at 0 K", "program": "dft", "known_error": "In our tests of r²SCAN on three crystals like wurtzite, d₃₃ was 2 to 20% from the measured one, and a soft crystal's coefficients, or those whose electrons' and atoms' parts largely cancel, can be much further off."}, "notes": ["The values leave out spin–orbit coupling.", "The remaining notes are on the crystal's structure and ground state.", "The gap in r²SCAN is typically 20 to 30% too narrow, by our tests."], "values": {"largest_longitudinal_e_C_per_m2": null, "largest_longitudinal_d_pC_per_N": null, "largest_shear_d_pC_per_N": null, "size_of_hydrostatic_d_pC_per_N": null, "largest_longitudinal_g_mV_m_per_N": null, "largest_thickness_coupling_k2_percent": null, "largest_shear_thickness_coupling_k2_percent": null, "largest_clamped_film_e31f_C_per_m2": null, "largest_harvesting_figure_GPa": null, "e_C_per_m2": null, "d_pC_per_N": null}, "structure": {"cell": {"a": 5.824, "c": 8.34}, "sites": [["Ba", "2a", 0, 0, 0], ["Sr", "2b", 0, 0, 0.5], ["Hf", "4d", 0, 0.5, 0.25], ["O", "4c", 0, 0.5, 0], ["O", "8i", 0.212, 0.212, 0.2595]], "relaxed_in": "r²SCAN", "starting_structure": "a calculated one from the Alexandria database"}, "ground_state": {"method": "r²SCAN", "program": "dft", "energy_above_hull_meV_per_atom": 14, "magnetic_order": "none"}, "notes_on_the_results": {"notes": ["No reliable coefficients were found. A vibration at Γ is imaginary, at 35i cm⁻¹, so in r²SCAN the crystal would distort, unless zero-point motion or heat holds it. The response to a strain is given only at a minimum. That vibration's kinetic energy is 84% O and 16% Sr. Moving the atoms along the vibration at 35i cm⁻¹ would lower the space group to Cm or C2, or further, depending on how its components are combined."]}, "run_times": {"this_property": ["r²SCAN DFPT Γ-point phonons, permittivity and Born charges with their ground state (10 atoms, 75 k-points, further k-points of its own for the field's response): 24 s on 16 vCPUs (AMD EPYC)."]}}